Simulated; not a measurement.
{"formula": "Gd2ReC2", "space_group": "Pnma", "property": "Bader charges", "method": {"name": "r²SCAN, with Bader's analysis of the density", "program": "our DFT code", "known_error": "In our tests on over 100 crystals, our DFT code's and VASP's mean charges of an element differed by 0.01 e in the median, and by about 0.3 e at most, in perchlorates, where our DFT code's match a calculation with all the electrons."}, "notes": ["Sites are numbered by element in the order of the structure's list, and are given only where an element's atoms differ by 0.05 e or more.", "A Bader charge is not an oxidation state: in a salt it's usually smaller, and in an alloy it also counts how the atoms share the space.", "Our own script averages the atoms' charges, and gives any maximum of the density on a bond between two like atoms of a non-metal or metalloid to those atoms.", "Electrons between the atoms, as in an electride, count as an atom's unless the density has a maximum there.", "The values leave out spin–orbit coupling.", "The remaining notes are on the crystal's structure and ground state.", "r²SCAN can choose the wrong magnetic order in a metal."], "structure": {"cell": {"a": 6.6, "b": 5.206, "c": 9.922}, "sites": [["Gd", "4c", 0.0299, 0.25, 0.2142], ["Gd", "4c", 0.184, 0.25, 0.5524], ["Re", "4c", 0.2252, 0.25, 0.8628], ["C", "4c", 0.3186, 0.25, 0.0446], ["C", "4c", 0.4585, 0.25, 0.7411]], "relaxed_in": "r²SCAN", "starting_structure": "a calculated one from the Materials Project"}, "values": {"mean_charges_e": {"Gd": 1.57, "Re": 0.13, "C": -1.64}, "charges_of_unlike_sites_e": {"Gd1": 1.52, "Gd2": 1.63, "C1": -1.71, "C2": -1.57}, "mean_basin_volumes_Å3": {"Gd": 17.1, "Re": 22.1, "C": 14.5}}, "ground_state": {"method": "r²SCAN", "program": "our DFT code", "energy_above_hull_meV_per_atom": 0, "magnetic_order": "antiferromagnetic"}, "run_times": {"this_property": ["Our DFT code, r²SCAN single point with Bader charges (20 atoms, 280 k-points, spin-polarised): 2.7 min on 16 vCPUs (AMD EPYC)."]}}